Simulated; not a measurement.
{"fragment": "W(CH3)6", "formula": "WC6H18", "covered_by": "N(CH3)2*, 4 in the cell, or 3.2 a nm²", "face": "tetragonal WSi₂(112)", "about": "Part of a network of reactions for the thermal atomic layer deposition of WSi2 on itself. The slab was cut from the crystal at rev-vdW-DF2's lattice (a = 3.226, c = 7.858 Å), and is 8.4 Å thick, with its lowest 57% of atoms held and Si outermost. In rev-vdW-DF2 it had the lowest surface energy of 19 endings of 9 low-index faces that aren't polar, each in its smallest cell, at chemical potentials midway between those of the film's equilibria with its two neighbouring solids. In rev-vdW-DF2's tests of this slab with Cl, CO and an adatom, a finer k-mesh than the energies' moved an energy of adsorption by up to 0.005 eV (0.3%), a wider cell (where the site was the same) by 0.04 eV (2.4%), and more held layers by 0.09 eV (5.5%), where the percentages are of those energies' mean size. Its outer atoms shift off their symmetric places, in patterns that lie within 0.02 eV a cell of one another. The film is taken to be this form of the crystal, though it may grow in another, or be amorphous.", "method": "Plane-wave PAW DFT in our DFT code. rev-vdW-DF2 made the structures and vibrations, from starts that learned potentials proposed, and r²SCAN+rVV10, optB88-vdW and RPBE are single points on those structures. optB88-vdW is close kin to rev-vdW-DF2, so their agreement shows little. RPBE has no dispersion, so it binds large fragments too weakly, to the slab and to each other. A star marks what is adsorbed. Energies are electronic, with no zero-point energy unless they say so. PET-MAD ran with D3 dispersion. The slab is W24Si60, with its lowest 48 atoms held, in a cell of 1.24 nm² by 30 Å, with a dipole correction. Its k-mesh is 2×2 shifted for structures and 3×3 for energies, which are extrapolated from a Gaussian smearing of 0.2 eV. Each energy had a search for lower electronic states. rev-vdW-DF2's also tested for a magnet, and the other methods have spin only where it found one. In a bond or a structure the slab's atoms are marked (s) and the layer's (l), and z is from the slab's highest atom under the layer alone. Atoms count as bonded within 1.22 times the sum of their covalent radii plus 0.1 Å, and hollows of different stacking aren't told apart. Wavenumbers are with the slab held still, so by the reduced mass the stretch of a bond to one of its atoms is too low, by up to about half where that atom is much the lighter. The layer is held still too, so the stretch of a heavy atom's bond to one of its light atoms can be several times too low. The layer's copies are spectators, and whatever the equation names is added to them. Every structure has that same count, which stay whole on the slab but are arranged anew, and its energy is taken against the layer alone, as its own search arranged it, which needn't be the lowest way. What is added can squeeze the spectators into the rest of a small cell, which can cost more than on a wide face at this coverage. Only a metal atom that is added, bare or in a complex, may bond to spectators, and not if one of its ligands is their like. Any other bond to one counts as another species, and so as another step. Whether such a layer would form, or last at a process's temperature, isn't tested here.", "the_layer_alone_in_rev-vdW-DF2": {"copies_by_their_bonds": {"N to 1 Si": 4}}, "known_errors": ["Against 9 binding energies of H, O and small molecules on Ru, Rh and Ir, derived from measurements, the mean absolute error was 0.33 eV (29% of the mean size) in rev-vdW-DF2, 0.49 (43%) in r²SCAN+rVV10, 0.33 (29%) in optB88-vdW and 0.29 (25%) in RPBE. In rev-vdW-DF2, all of them were too strong. RPBE's error is mostly that of NH₃ and two alkanes, which it binds too weakly or not at all. In rev-vdW-DF2, 7 differences between them of over 0.2 eV (0.61 on average) were 25% off, and 100% had the right sign. So rev-vdW-DF2 missed our pass mark (0.2 eV and 25%, with differences under 50% off and 85% right in sign). Trends between faces are barely tested. No measured case had a halogen, a precursor or a large ligand, or was on Mo or a compound.", "In all 26 whole reactions that were checked against tabulated enthalpies (of metal halides, carbonyls and RuO₄), all four methods put the way from the gaseous precursor to the film too far uphill, by a mean 1.6 to 1.9 eV a molecule (47% to 57% of the mean size). Their spread doesn't show this error, and how it's shared among the steps is unknown.", "That check is of clean faces. Among spectators only two values were checked, water's binding among O on Ru and CO's barrier to burning among O on Rh (with 0.44 of a layer, against the measured 0.5), and the mean absolute error was 0.18 eV (20% of the mean size) in rev-vdW-DF2, 0.33 (37%) in r²SCAN+rVV10, 0.18 (21%) in optB88-vdW and 0.27 (30%) in RPBE. These are too few for a pass.", "A lower arrangement may exist. A fragment that is no step's reactant has seldom had such a start.", "Of 161 random states and tops on covered faces, a search twice as long from another seed found one lower by over 0.1 eV for 29 (18%), by 1.12 eV at most, and only a higher one for 25. It found one for 1 of the 2 that had none.", "In 14 random cases with no spin in the narrower cells, VASP's r²SCAN+rVV10 gave the saddles' heights over their two ends within 0.008 eV of this program's on average (1.0% of their mean size), and 0.04 eV at worst."], "search": "The learned potential PET-MAD relaxed 56 starts, and then 32 changes to the lowest. The starts brought the free molecule down onto the layer or into a hole in it, or took its poses from the clean face, so a lower form may lie behind a barrier. Some were set aside, as one of the slab's atoms left its site (1 start). Another learned potential relaxed the lowest again. DFT relaxed 5 of the proposed structures.", "reaction": "W(CH3)6(g) → W(CH3)6*", "its_energy_eV": {"covered": {"rev-vdW-DF2": -0.6, "r²SCAN+rVV10": -0.66, "optB88-vdW": -0.83, "RPBE": 0.55, "range": "1.38 eV, 209% of their mean size (0.23 eV without RPBE)", "signs": "differ, but only by RPBE's"}, "clean": {"rev-vdW-DF2": -0.59, "r²SCAN+rVV10": -0.6, "optB88-vdW": -0.73, "RPBE": 0.37}}, "rise_from_the_clean_face_eV": {"rev-vdW-DF2": -0.01, "r²SCAN+rVV10": -0.05, "optB88-vdW": -0.09, "RPBE": 0.18, "range": "0.27 eV, of values near zero (0.08 eV without RPBE)", "signs": "differ, but only by RPBE's"}, "in_rev-vdW-DF2": {"bonded": "it lies clear of the slab", "bonded_on_the_clean_face": "no bond to the slab", "bonds_to_the_slab_Å": "none, and the nearest contact is 2.95 Å", "own_bonds_Å": {"W1–C2": 2.19, "W1–C6": 2.19, "W1–C10": 2.13, "W1–C14": 2.12, "W1–C18": 2.18, "W1–C22": 2.13}, "bader_charge_e": -0.03, "bader_charges_e": {"W1": 1.99, "C2": -0.27, "C6": -0.28, "C10": -0.36, "C14": -0.39, "C18": -0.27, "C22": -0.37}, "work_function_eV": {"the_layer_alone": 3.76, "with_it": 3.72}, "wavenumbers_cm-1": "25 31 34 47 55 81 87 127 154 187 199 211 215 228 230 239 284 298 365 369 397 435 443 490 492 496 537 557 605 619 625 664 674 721 723 734 808 811 815 1154 1160 1166 1172 1178 1215 1354 1363 1368 1371 1378 1383 1385 1395 1397 1410 1422 1429 2889 2891 2895 2904 2905 2909 2961 2974 2976 2978 2985 2993 3008 3016 3028 3028 3032 3039", "to_the_nearest_spectators_Å": ["H8–H(l) 2.29", "H19–H(l) 2.46", "H4–H(l) 2.55"], "structure_Å": "W1 0.00 0.00 4.95; C2 2.14 -0.44 4.83; H3 2.56 -0.41 5.85; H4 2.59 0.40 4.26; H5 2.43 -1.38 4.35; C6 0.31 -0.83 2.95; H7 -0.67 -1.09 2.53; H8 0.72 0.00 2.34; H9 0.98 -1.69 2.86; C10 -1.47 -0.34 6.46; H11 -2.29 -1.00 6.15; H12 -1.07 -0.70 7.41; H13 -1.89 0.68 6.62; C14 -1.35 1.11 3.75; H15 -1.55 2.03 4.34; H16 -2.29 0.53 3.71; H17 -1.08 1.39 2.72; C18 0.11 -2.15 5.30; H19 -0.90 -2.57 5.13; H20 0.34 -2.29 6.37; H21 0.84 -2.71 4.71; C22 0.91 1.60 6.03; H23 1.26 1.24 7.01; H24 1.73 2.13 5.54; H25 0.08 2.31 6.21; H(l) 1.14 2.22 1.96; H(l) -1.03 -4.17 3.26; H(l) 3.62 1.81 2.41"}, "run_times": ["a search for a fragment's layers with the learned potential PET-MAD (165 atoms): 5,395 s on 16 vCPUs (AMD EPYC).", "anneals by molecular dynamics, and relaxations with a learned potential, and not DFT (120 atoms): 59 s on one shared H100.", "relaxations with a learned potential, and not DFT, 2 runs (120 to 145 atoms): 2 to 3 s each on one shared H100.", "rev-vdW-DF2 relaxation of a slab in our DFT code, 9 runs (120 to 145 atoms): 262 to 947 s each on 16 vCPUs (AMD EPYC, Intel Xeon).", "rev-vdW-DF2 single point on a slab in our DFT code, with a search for lower electronic states, 4 runs (120 to 145 atoms): 31 to 421 s each on 16 vCPUs (AMD EPYC, Intel Xeon).", "a search for a fragment's poses with the learned potential PET-MAD (109 atoms): 964 s on 16 vCPUs (AMD EPYC).", "a search for a fragment's poses among spectators with the learned potential PET-MAD (145 atoms): 639 s on 16 vCPUs (AMD EPYC).", "r²SCAN+rVV10 single point on a slab in our DFT code, with a search for lower electronic states, 2 runs (120 to 145 atoms): 165 to 237 s each on 16 vCPUs (AMD EPYC, Intel Xeon).", "optB88-vdW single point on a slab in our DFT code, with a search for lower electronic states, 2 runs (120 to 145 atoms): 60 to 84 s each on 16 vCPUs (AMD EPYC, Intel Xeon).", "RPBE single point on a slab in our DFT code, with a search for lower electronic states, 2 runs (120 to 145 atoms): 40 to 45 s each on 16 vCPUs (AMD EPYC).", "rev-vdW-DF2 force constants of an adsorbate by finite differences in our DFT code, 5 runs (145 atoms): 493 to 1,599 s each on 16 vCPUs (AMD EPYC, Intel Xeon)."]}